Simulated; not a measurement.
{"material": "amorphous Nb₀.₆Sc₀.₄O₂.₁ on 4H-SiC", "family": "amorphous insulators on GaN and silicon carbide", "design": {"channel": "4H-SiC", "host": "Nb", "guest": "Sc", "share": 0.4, "nitrogen": 0}, "what": "one cell of amorphous Nb₀.₆Sc₀.₄O₂.₁", "formula": "Nb19Sc13O67", "method": "Quenched from the melt with the learned potential PET-MAD, which also gave the vibrations, and relaxed with its cell in r²SCAN (our DFT code). The gap with vibrations is from one snapshot, so its difference from the gap at rest is noisy. A gap is at Γ. It passes over one filled level for every 20 anions, and up to as many empty ones that are spread over fewer than ten atoms. Our DFT code is version 0.2.0, and VASP is version 6.6.1, in our patched build r10. PET-MAD gives forces in two ways, as the gradient of its energy and by a quicker direct prediction, which needn't agree with it. This cell was quenched with the gradient, and the glasses in the method's own check against measurements with the direct forces. The optical permittivity is from r²SCAN in VASP.", "check_against_measurements": {"summary": "Barriers for holes were compared with 18 photoemission values from three groups, mostly of simple oxides on GaN. A change of insulator within one group's values was 0.63 eV off, against 1.03 eV for predicting no change, but among the metal oxides alone it was hardly better than predicting no change. Barriers for electrons failed the same check (1.6 eV off, no better than no change), and oxynitrides, the interface's own dipole and the other properties are unchecked.", "properties": {"barrier for holes": {"bar": "missed, with an error in a change of 0.63 eV, where 0.5 was allowed and predicting no change gives 1.03", "least_change_taken_as_resolved": "0.65 eV"}}, "failed": {"barrier for electrons": "an error in a change of 1.63 eV, against a bar of 0.50 and 1.60 for predicting no change"}}, "known_limit": "Against 12 measured cases on GaN and SiC, ten of this method's conduction edges were within about 0.8 eV, as often high as low. MgO's was about 3 eV too low, and that of an oxide of Al and Ti 1.5 eV too high. So a change in the barrier for electrons between insulators was no better than predicting none.", "caveats": ["By our own rule, a cell is partly crystallised if its cations' strongest Bragg peak is over half a perfect crystal's. Glassy ones have 0.15 to 0.4 of it, and some lie between.", "The hybrid's gaps of these glasses can miss those of real films by about 2 eV either way. Silica's is 9.9 eV against a measured 8.9 (Afanas'ev and Stesmans, 2000), and MgO's barriers on GaN are 2.3 eV for holes and 0.1 for electrons, against a measured 1.2 and 2.8 (Supardan and colleagues, 2019)."], "quench_ps": 13.8, "partly_crystallised": false, "density_g_cm3": 4.114, "optical_permittivity_zz": 4.225, "gap_ev": {"r2scan": 3.599, "hse06": 4.651, "dielectric_dependent_pbe0": 5.295, "dielectric_dependent_pbe0_with_vibrations": 4.871}, "cations": {"Nb": {"anions_around": 5.632, "median_bond_angstrom": 1.973}, "Sc": {"anions_around": 6.077, "median_bond_angstrom": 2.114}}, "largest_force_left_ev_angstrom": 0.026, "structure_from_learned_potential": {"lattice_angstrom": [[11.177, 0.0, 0.0], [0.0, 11.177, 0.0], [0.0, 0.0, 11.177]], "sites_fractional": [["Nb", 0.9825, 0.6038, 0.0853], ["Nb", 0.2723, 0.4871, 0.1532], ["Nb", 0.5406, 0.3196, 0.2342], ["Sc", 0.5293, 0.1944, 0.5345], ["Sc", 0.5772, 0.1131, 0.8359], ["O", 0.062, 0.1187, 0.373], ["O", 0.3204, 0.1001, 0.0088], ["Nb", 0.3872, 0.4528, 0.658], ["O", 0.1882, 0.0063, 0.7309], ["O", 0.3835, 0.4249, 0.8209], ["O", 0.4717, 0.5755, 0.5651], ["O", 0.6464, 0.8296, 0.5344], ["O", 0.2218, 0.2596, 0.8127], ["Nb", 0.8287, 0.0126, 0.8844], ["O", 0.9073, 0.3211, 0.6566], ["O", 0.3311, 0.8806, 0.1834], ["O", 0.4103, 0.7694, 0.9682], ["O", 0.7314, 0.1527, 0.929], ["Sc", 0.2805, 0.787, 0.3569], ["O", 0.7128, 0.2993, 0.5091], ["O", 0.1124, 0.5366, 0.2003], ["O", 0.18, 0.6493, 0.4178], ["Nb", 0.8235, 0.2417, 0.0593], ["O", 0.9482, 0.2734, 0.1768], ["Sc", 0.6169, 0.455, 0.4891], ["O", 0.2529, 0.3727, 0.5937], ["Sc", 0.8182, 0.7676, 0.5204], ["Sc", 0.4815, 0.7614, 0.5961], ["O", 0.0508, 0.5446, 0.5597], ["O", 0.5772, 0.0607, 0.4259], ["O", 0.6112, 0.9421, 0.2074], ["O", 0.9383, 0.9405, 0.2065], ["O", 0.298, 0.7807, 0.5523], ["O", 0.2034, 0.8929, 0.9768], ["O", 0.396, 0.1234, 0.7873], ["Sc", 0.2067, 0.4712, 0.8715], ["Sc", 0.0488, 0.967, 0.0557], ["O", 0.6641, 0.7229, 0.9499], ["O", 0.8366, 0.3678, 0.9635], ["O", 0.2666, 0.3669, 0.0197], ["Nb", 0.7622, 0.6719, 0.8084], ["O", 0.2222, 0.3402, 0.2456], ["O", 0.6677, 0.7373, 0.2782], ["O", 0.9627, 0.8918, 0.5341], ["Nb", 0.6027, 0.9073, 0.3851], ["Nb", 0.3526, 0.2429, 0.9317], ["Sc", 0.0163, 0.9216, 0.7089], ["O", 0.8963, 0.5166, 0.2175], ["Nb", 0.2439, 0.1574, 0.6717], ["O", 0.8869, 0.6271, 0.923], ["O", 0.3581, 0.1416, 0.5551], ["Nb", 0.8042, 0.1909, 0.5983], ["O", 0.8636, 0.1016, 0.4811], ["O", 0.4337, 0.8658, 0.7486], ["O", 0.909, 0.677, 0.3841], ["O", 0.0755, 0.4363, 0.7543], ["O", 0.5174, 0.3545, 0.6251], ["Sc", 0.3235, 0.9657, 0.86], ["Sc", 0.4474, 0.0133, 0.1274], ["O", 0.7759, 0.9263, 0.035], ["O", 0.6498, 0.14, 0.6689], ["O", 0.2623, 0.5897, 0.0075], ["O", 0.9296, 0.1061, 0.0069], ["O", 0.6571, 0.4694, 0.3018], ["O", 0.8829, 0.0643, 0.7301], ["Nb", 0.2739, 0.7605, 0.0681], ["Sc", 0.0371, 0.5484, 0.3709], ["Nb", 0.7773, 0.8614, 0.1839], ["O", 0.0371, 0.3666, 0.4186], ["O", 0.4558, 0.8315, 0.4049], ["O", 0.1239, 0.8894, 0.3566], ["O", 0.6924, 0.2669, 0.1613], ["O", 0.8393, 0.7102, 0.1432], ["O", 0.7955, 0.9022, 0.3658], ["O", 0.598, 0.7135, 0.7408], ["O", 0.0898, 0.7622, 0.6999], ["O", 0.0835, 0.7401, 0.089], ["O", 0.0995, 0.1965, 0.5973], ["Nb", 0.7654, 0.6013, 0.3024], ["Nb", 0.0611, 0.3677, 0.5867], ["Nb", 0.9828, 0.9678, 0.3821], ["O", 0.5013, 0.9784, 0.9556], ["O", 0.6784, 0.9431, 0.8245], ["O", 0.0473, 0.4918, 0.9771], ["O", 0.3087, 0.6573, 0.2128], ["O", 0.2663, 0.586, 0.7126], ["O", 0.9715, 0.9157, 0.8897], ["O", 0.7723, 0.5216, 0.7473], ["Nb", 0.1772, 0.6715, 0.5988], ["Nb", 0.5516, 0.8229, 0.8754], ["O", 0.5078, 0.3197, 0.3957], ["Nb", 0.093, 0.2291, 0.249], ["O", 0.465, 0.1793, 0.1954], ["Sc", 0.9204, 0.4582, 0.8357], ["O", 0.1284, 0.1106, 0.1443], ["O", 0.7294, 0.5962, 0.4765], ["O", 0.8447, 0.771, 0.7033], ["O", 0.5151, 0.2506, 0.9408], ["O", 0.4395, 0.4422, 0.1781]]}, "structure_after_r2scan": {"lattice_angstrom": [[11.181, -0.189, -0.025], [-0.189, 11.134, -0.216], [-0.025, -0.216, 11.102]], "sites_fractional": [["Nb", 0.9816, 0.599, 0.085], ["Nb", 0.275, 0.49, 0.159], ["Nb", 0.5416, 0.3234, 0.2353], ["Sc", 0.5282, 0.1939, 0.5305], ["Sc", 0.5763, 0.1167, 0.837], ["O", 0.0673, 0.1194, 0.3736], ["O", 0.3189, 0.098, 0.0081], ["Nb", 0.3891, 0.4538, 0.6607], ["O", 0.1897, 0.0052, 0.7299], ["O", 0.3866, 0.4333, 0.824], ["O", 0.4722, 0.5721, 0.5625], ["O", 0.6488, 0.8416, 0.5358], ["O", 0.2234, 0.262, 0.8161], ["Nb", 0.8294, 0.0175, 0.8832], ["O", 0.9059, 0.3192, 0.6588], ["O", 0.3287, 0.8843, 0.1879], ["O", 0.4109, 0.7763, 0.9714], ["O", 0.7317, 0.1543, 0.9316], ["Sc", 0.2784, 0.7888, 0.3599], ["O", 0.7111, 0.297, 0.5108], ["O", 0.1092, 0.5293, 0.1969], ["O", 0.1749, 0.6495, 0.4161], ["Nb", 0.8259, 0.2488, 0.0653], ["O", 0.9529, 0.2789, 0.1837], ["Sc", 0.6189, 0.4554, 0.495], ["O", 0.2523, 0.3638, 0.5978], ["Sc", 0.8159, 0.7721, 0.525], ["Sc", 0.4853, 0.7595, 0.5918], ["O", 0.0526, 0.5376, 0.5592], ["O", 0.5724, 0.0575, 0.4177], ["O", 0.6146, 0.9379, 0.2009], ["O", 0.9397, 0.9429, 0.2016], ["O", 0.302, 0.7803, 0.5514], ["O", 0.2023, 0.8877, 0.9755], ["O", 0.3945, 0.124, 0.7883], ["Sc", 0.2078, 0.4671, 0.8728], ["Sc", 0.0512, 0.9773, 0.0541], ["O", 0.659, 0.721, 0.9481], ["O", 0.8359, 0.3734, 0.969], ["O", 0.2631, 0.367, 0.0235], ["Nb", 0.761, 0.6682, 0.8083], ["O", 0.2285, 0.35, 0.2586], ["O", 0.6645, 0.7337, 0.2722], ["O", 0.9593, 0.8984, 0.5332], ["Nb", 0.6051, 0.9026, 0.3814], ["Nb", 0.3523, 0.2419, 0.9374], ["Sc", 0.0179, 0.9256, 0.7066], ["O", 0.8925, 0.5138, 0.218], ["Nb", 0.2449, 0.1577, 0.6717], ["O", 0.8848, 0.6257, 0.9217], ["O", 0.3552, 0.1393, 0.5523], ["Nb", 0.7996, 0.1874, 0.5969], ["O", 0.8601, 0.1021, 0.4753], ["O", 0.4349, 0.8604, 0.7482], ["O", 0.9082, 0.6733, 0.3906], ["O", 0.0754, 0.4363, 0.7525], ["O", 0.517, 0.3555, 0.6293], ["Sc", 0.3223, 0.9619, 0.8575], ["Sc", 0.4512, 0.0112, 0.1272], ["O", 0.7846, 0.9173, 0.0261], ["O", 0.6437, 0.1372, 0.6658], ["O", 0.2633, 0.5897, 0.0095], ["O", 0.9288, 0.1135, 0.01], ["O", 0.6599, 0.4657, 0.3041], ["O", 0.8786, 0.0667, 0.7274], ["Nb", 0.2729, 0.7619, 0.0681], ["Sc", 0.0329, 0.5421, 0.37], ["Nb", 0.7763, 0.8579, 0.1767], ["O", 0.0392, 0.3583, 0.4176], ["O", 0.4607, 0.8189, 0.4001], ["O", 0.1212, 0.8877, 0.3565], ["O", 0.6934, 0.2654, 0.1654], ["O", 0.8403, 0.7051, 0.1456], ["O", 0.7974, 0.8984, 0.3594], ["O", 0.5998, 0.7119, 0.7365], ["O", 0.0906, 0.7656, 0.6949], ["O", 0.0853, 0.7342, 0.0938], ["O", 0.0952, 0.1893, 0.6044], ["Nb", 0.7653, 0.6036, 0.302], ["Nb", 0.064, 0.3606, 0.5888], ["Nb", 0.9837, 0.9686, 0.379], ["O", 0.5029, 0.9841, 0.9523], ["O", 0.6773, 0.9443, 0.8216], ["O", 0.0449, 0.4897, 0.9714], ["O", 0.3102, 0.6593, 0.2158], ["O", 0.2677, 0.587, 0.7107], ["O", 0.9766, 0.9289, 0.8854], ["O", 0.7664, 0.517, 0.741], ["Nb", 0.1782, 0.6697, 0.5984], ["Nb", 0.5531, 0.8239, 0.8733], ["O", 0.5054, 0.3215, 0.3974], ["Nb", 0.0959, 0.2374, 0.2577], ["O", 0.4651, 0.1785, 0.1947], ["Sc", 0.9155, 0.4543, 0.83], ["O", 0.1304, 0.1214, 0.1441], ["O", 0.7217, 0.6059, 0.4777], ["O", 0.845, 0.7714, 0.7075], ["O", 0.5148, 0.2571, 0.945], ["O", 0.4421, 0.4417, 0.1776]]}, "run_times": ["r²SCAN and HSE06 on the channel's crystal in our DFT code (8 atoms): 8 s on 16 vCPUs (Intel Xeon).", "melt and quench of the insulator on the channel with PET-MAD, 10 runs (273 atoms): 717 to 2,547 s each on 16 vCPUs (AMD EPYC, Intel Xeon).", "r²SCAN relaxation of the stack in our DFT code, 10 runs (369 atoms): 213 to 732 s each on 16 vCPUs (AMD EPYC, Intel Xeon).", "melt, quench and vibrations of the glass with PET-MAD, on its energy's gradient, 6 runs (99 atoms): 1,687 to 1,873 s each on 4 vCPUs (Intel Xeon).", "r²SCAN relaxation of the glass in our DFT code, 6 runs (99 atoms): 183 to 858 s each on 16 vCPUs (AMD EPYC, Intel Xeon).", "levels of the glass in our DFT code, once with HSE06 and twice with dielectric-dependent PBE0, 6 runs (99 atoms): 219 to 718 s each on 16 vCPUs (AMD EPYC, Intel Xeon)."]}